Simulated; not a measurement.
{"formula": "CuBrCl", "space_group": "Cm", "property": "magnetic ground state among collinear orders", "method": {"name": "r²SCAN+U+rVV10 (U = 3 eV on Cu)", "program": "dft", "known_error": "It can choose the wrong order, or give one to a crystal that really has none, and on three antiferromagnets of divalent Cu in our tests, r²SCAN with a U made the strongest coupling 1.3 to 1.9 times the measured one. Its competing phases and elements may have used any of our builds. Put on one zero, their energies agreed within 0.13 meV per atom in nine of ten, but about one magnetic run in fifty ended in another state."}, "notes": ["The moments are spins alone, and a site's is that within a sphere whose radius is about 0.4 of its atom's shortest bond.", "In our tests on five chlorides and bromides, the gap in r²SCAN with a U was up to 1.5 eV too narrow."], "caution": "Some of these results are doubtful; see the notes after them.", "structure": {"cell": {"a": 6.931, "b": 3.385, "c": 6.906, "beta": 121.49}, "sites": [["Cu", "2a", 0, 0, 0], ["Br", "2a", 0.4939, 0, 0.7476], ["Cl", "2a", 0.5084, 0, 0.2278]], "relaxed_in": "r²SCAN+U+rVV10 (U = 3 eV on Cu)", "starting_structure": "a calculated one from the Open Quantum Materials Database"}, "values": {"magnetic_order": "antiferromagnetic", "kind_of_order_is_decided_in_this_method": true, "net_moment_μB_per_formula_unit": 0.0, "site_moments_μB": {"Cu": [0.51, -0.51], "Br": [0.18, -0.18, 0.0], "Cl": [0.14, -0.14, 0.0]}, "list_of_orders": [{"order": "the ground state's order (spins opposed in half of the Cu–Cu pairs at 3.41 Å, 3/4 at 3.84 Å and 1/4 at 6.16 Å)", "energy_meV_per_magnetic_atom": -19.1}, {"order": "spins opposed in half of the Cu–Cu pairs at 3.41 Å, 1/4 at 3.84 Å and half at 6.16 Å", "energy_meV_per_magnetic_atom": -16.1}, {"order": "spins opposed in half of the Cu–Cu pairs at 3.41 Å, 1/4 at 3.84 Å and 3/4 at 6.16 Å", "energy_meV_per_magnetic_atom": -16.1}, {"order": "spins opposed in half of the Cu–Cu pairs at 3.41 Å, 3/4 at 3.84 Å and half at 6.16 Å", "energy_meV_per_magnetic_atom": -16.0}, {"order": "parallel spins", "energy_meV_per_magnetic_atom": 0}, {"order": "spins opposed in all of the Cu–Cu pairs at 3.41 Å, half at 3.84 Å and half at 6.16 Å", "energy_meV_per_magnetic_atom": 9.8}]}, "ground_state": {"method": "r²SCAN+U+rVV10", "program": "dft", "energy_above_hull_meV_per_atom": 5}, "notes_on_the_results": {"notes": ["By their coarse meshes of k-points, the list's energies can be several meV off.", "Spins are opposed in half of the Cu–Cu pairs at 3.38 Å and in 3/4 at 3.86 Å.", "This is the lowest state found from 15 collinear starts. The list's distances and energies, per Cu, are from rougher runs with fewer k-points, on the structure relaxed from parallel spins. With the two compared states relaxed and with the full k-points, this state lies 21 meV per Cu below parallel spins. The list leaves out further states, from −6.0 up.", "In its magnetic order, a distortion shifts atoms by up to 0.01 Å, which is averaged out in the structure that is given. Before that averaging, half of Cu has 3 Cl (2 at 2.29 and 1 at 3.03 Å) and half has 3 Cl (2 at 2.29 and 1 at 3.00 Å).", "The electrons with a U may settle in several states, and this is the lowest that a search found in this cell."]}}